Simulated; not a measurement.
{"formula": "CaAgZnF6", "space_group": "P4_2nm", "property": "band gap", "method": {"name": "HSE06, without phonons or spin–orbit coupling", "program": "dft", "known_error": "We have no test on such magnets, and in our tests on 44 magnetic insulators of 3d metals HSE06 missed the measured gap by 0.7 eV on average."}, "notes": ["Whether the gap is direct is judged in the zone of the magnetic cell, which is twice as large as the crystal's primitive cell and folds its bands.", "The remaining notes are on the crystal's structure and ground state.", "r²SCAN can choose the wrong magnetic order, or give one to a crystal that really has none."], "structure": {"cell": {"a": 4.909, "c": 10.37}, "sites": [["Ag", "2a", 0, 0, 0], ["Ca", "2a", 0, 0, 0.3291], ["Zn", "2a", 0, 0, 0.6667], ["F", "4c", 0.1862, 0.1862, 0.8161], ["F", "4c", 0.1974, 0.1974, 0.5089], ["F", "4c", 0.2163, 0.2163, 0.166]], "relaxed_in": "r²SCAN", "starting_structure": "a calculated one from the Alexandria database"}, "values": {"band_gap_eV": 2.48, "gap_type": "direct", "least_direct_gap_eV": 2.48, "sizes_of_the_largest_moments_within_atomic_spheres_μB": {"Ag": 0.64}}, "ground_state": {"method": "r²SCAN", "program": "dft", "energy_above_hull_meV_per_atom": 75, "band_gap_eV": 0.71, "magnetic_order": "antiferromagnetic"}, "run_times": {"this_property": ["HSE06 single point with band energies (36 atoms, 20 k-points, bands at 7 k-points, spin-polarised): 2.3 min on 32 vCPUs (AMD EPYC)."]}}